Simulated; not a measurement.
{"formula": "VMoCo6", "space_group": "P-6m2", "property": "magnetic ground state among collinear orders", "method": {"name": "r²SCAN", "program": "dft", "known_error": "On metals of V to Ni other than oxides and halides in our tests, it told rightly whether a magnet has a net moment or is an antiferromagnet in 82 of 96, made strong magnets' net moments 14% too large on average, and gave moments to 13 of 22 that have no magnetic order. Its competing phases and elements may have used any of our builds. Put on one zero, their energies agreed within 0.13 meV per atom in nine of ten, but about one magnetic run in fifty ended in another state."}, "notes": ["The moments are spins alone, and a site's is that within a sphere whose radius is about 0.4 of its atom's shortest bond.", "A label such as Co1 counts that element's sites, in the structure's order.", "Moments that are too large can reverse the polarisation's sign, as they do in iron.", "r²SCAN puts the magnetic metals Cr, Fe and Co too low in energy beside many of their compounds, so one that has been made can seem unstable, most of all where that element is among its competing phases.", "In our tests r²SCAN made most magnetic metals' net moments too large, a few by over half. A weak moment can be several times too large, and even a large one may not be real."], "caution": "Some of these results are doubtful; see the notes after them.", "values": {"magnetic_order": "ferrimagnetic", "kind_of_order_is_decided_in_this_method": true, "net_moment_μB_per_formula_unit": 2.93, "magnetisation_T": 0.39, "site_moments_μB": {"V": -1.0, "Mo": -0.39, "Co1": 0.79, "Co2": 0.9}, "spin_polarisation_at_fermi_level_percent": -29, "list_of_orders": [{"order": "the ground state's order (spins opposed in none of the Co1–Co1 pairs at 2.44 Å, none of the Co1–Co2 pairs at 2.47 Å and all of the Co2–V pairs at 2.50 Å)", "energy_meV_per_magnetic_atom": 0}, {"order": "spins opposed in none of the Co1–Co1 pairs at 2.44 Å, half of the Co1–Co2 pairs at 2.47 Å and half of the Co2–V pairs at 2.50 Å (0.4 μB on V and 0.1 μB on Mo)", "energy_meV_per_magnetic_atom": 34}, {"order": "spins opposed in 2/3 of the Co1–Co1 pairs at 2.44 Å and 1/3 of the Co1–Co2 pairs at 2.47 Å (no moment on V and no moment on Mo)", "energy_meV_per_magnetic_atom": 34}]}, "structure": {"cell": {"a": 5.024, "c": 4.037}, "sites": [["V", "1a", 0, 0, 0], ["Mo", "1d", "1/3", "2/3", 0.5], ["Co", "3j", 0.5047, 0.4953, 0], ["Co", "3k", 0.8306, 0.1694, 0.5]], "relaxed_in": "r²SCAN", "starting_structure": "a guess, made by putting other elements into a structure that a learned potential had relaxed, and scaling its cell"}, "ground_state": {"method": "r²SCAN", "program": "dft", "energy_above_hull_meV_per_atom": 92}, "notes_on_the_results": {"notes": ["By their coarse meshes of k-points, the list's energies can be several meV off.", "The polarisation is averaged over about 0.1 eV, and is negative since it favours the minority spin.", "Spins are parallel out to 2.47 Å, and opposed in all of the Co2–V pairs at 2.50 Å and in all of the Co1–V pairs at 2.51 Å.", "This is the lowest state found from 46 collinear starts. The list's distances and energies, per V or Co atom, are from rougher runs with fewer k-points, on the structure relaxed from parallel spins. Some spins of a parallel start turned over by themselves, so there is no relaxed parallel state to compare with. The list leaves out further states, from +40 up."]}}